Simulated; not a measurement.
{"formula": "Sr2Pd3ZnAs4", "space_group": "P-4m2", "property": "optical response and colour of a metal", "method": {"name": "r²SCAN", "program": "dft", "known_error": "In our tests on 21 metals, its reflectance near 633 nm missed the measured one by 4 percentage points in the median, but by 19 to 28 in copper, TiN and AuAl₂, and in an earlier test by 38 in VN."}, "notes": ["The spectrum is that of independent particles, without local fields or spin–orbit coupling. The free electrons' damping isn't calculated, but taken as 0.1 eV. The transitions between bands are smeared by 0.1 eV, and their lifetimes, which would smooth peaks and dips, are left out.", "A reflectance is a flat surface's at normal incidence, and the colour is that of its mirror reflection in daylight. They and ε are means over polarisations. The film is free-standing and has that mean ε, and the sunlight is AM1.5G. The sphere is far smaller than the wavelength, and a value for a range is a mean over photon energy. The dip is the lowest clear local minimum from 390 to 750 nm, and its place is only rough.", "The lowest plasmon is taken as the first energy at which ε₁ rises through zero with an ε₂ under 2, or under 5 if that zero is sharp. The strongest peak of energy loss can lie far higher. Over 8 eV ε₁ often grazes zero, so the plasmon can be many eV wide, and another zero could have counted. Its energy hasn't been tested against measurement."], "values": {"unscreened_plasma_energy_of_free_electrons_eV": 3.75, "least_unscreened_plasma_energy_over_polarisations_eV": 2.32, "polarisation_of_plasmon_and_onset": "across c", "lowest_plasmon_eV": 13.73, "interband_onset_eV": null, "reflectance_percent": {"450 nm": 29, "550 nm": 34, "633 nm": 47, "650 nm": 50}, "permittivity_at_633_nm": {"ε1": -2.9, "ε2": 7.5}, "dip_in_reflectance": {"wavelength_nm": 490, "reflectance_percent": 27}, "interband_ε2": {"0.5 eV": 69, "0.75 eV": 42, "1 eV": 26, "1.25 eV": 23, "1.5 eV": 14, "2 eV": 7.1, "3 eV": 9.1, "5 eV": 8.5}, "plasmonic_quality_−ε1/ε2_at_633_nm": 0.38, "colour_CIELAB": {"L*": 66, "a*": 10, "b*": 9, "C*": 13}, "sunlight_absorbed_by_an_opaque_piece_percent": 45, "daylight_through_a_10_nm_film_percent": 54, "width_of_hyperbolic_range_eV": 0.0, "absorption_of_a_small_sphere_in_water_um2_per_um3": {"400 to 700 nm": 24, "700 to 1350 nm": 7.8}, "mean_interband_ε2_from_800_to_2500_nm": 31}, "structure": {"cell": {"a": 4.408, "c": 10.36}, "sites": [["Sr", "2g", 0, 0.5, 0.2552], ["Pd", "1a", 0, 0, 0], ["Pd", "2g", 0, 0.5, 0.6201], ["Zn", "1b", 0.5, 0.5, 0], ["As", "1c", 0.5, 0.5, 0.5], ["As", "1d", 0, 0, 0.5], ["As", "2g", 0, 0.5, 0.8641]], "relaxed_in": "r²SCAN", "starting_structure": "a calculated one from the Alexandria database"}, "ground_state": {"method": "r²SCAN", "program": "dft", "energy_above_hull_meV_per_atom": 41, "magnetic_order": "none"}, "notes_on_the_results": {"notes": ["The free electrons' plasma energy is 3.75 eV (4.3 across c and 2.3 along c). The plasmon is given for light polarised across c, where the crystal conducts best. That polarisation's ε₁ first rises through zero at 2.39 eV, but with an ε₂ of 6.2 that is too damped to count as a plasmon. The lowest zero that is sharp, or has little loss, is the plasmon at 13.73 eV.", "Up to 8 eV, the mean ε₂ of the transitions between bands has a local peak of 9.1 at 3.1 eV. For light polarised across c, the ε₂ of the transitions between bands is already over 1 at 0.3 eV, the lowest energy that is looked at, so no onset is given. A clear window, in which it stays under 1 just above the plasmon, is looked for only where the plasmon lies under 5 eV.", "At 633 nm, depending on the polarisation, it reflects 49% across c and 43% along c, a contrast of 6 points.", "Between 0.5 and 5 eV, a small sphere of it in water absorbs with its most prominent peak at 2.08 eV, where its cross-section for each volume is 29 μm² per μm³ and ε is −0.59 + 5.1i for the polarisation that absorbs most. By 5 eV that cross-section has risen further, to 46. The sphere's plasmon needs ε₁ near −3.5 and a small ε₂.", "From 6.55 eV to 7.05 eV, ε₁ is negative for one polarisation and positive for another, and that is the widest of several such stretches. But to count as hyperbolic it has to be larger in size than ε₂ in both, and no such range is 0.05 eV wide. Within that stretch it comes nearest at 6.74 eV, where ε is −0.73 + 6.3i across c and 0.63 + 5.6i along c."]}, "run_times": {"this_property": ["r²SCAN single point with independent-particle optics (10 atoms, 294 k-points, 147-point k-mesh for the optics, 157 bands, k·p interpolation between the k-points): 1.7 min on 4 vCPUs (AMD EPYC)."]}}